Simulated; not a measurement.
{"formula": "Cs2PaUSe6", "space_group": "Fm-3m", "property": "magnetic ground state among collinear orders", "method": {"name": "r²SCAN+rVV10", "program": "dft", "known_error": "On compounds of Ce, Yb and the actinides in our tests, it told rightly whether a magnet has a net moment or is an antiferromagnet in 29 of 41, and gave moments to 30 of 43 that have no magnetic order. Its competing phases and elements may have used any of our builds. Put on one zero, their energies agreed within 0.13 meV per atom in nine of ten, but about one magnetic run in fifty ended in another state."}, "notes": ["The moments are spins alone, and a site's is that within a sphere whose radius is about 0.4 of its atom's shortest bond.", "The values with spin–orbit coupling rest on a further run, with no atom moved and the spins started along c. All the others leave it out. A small change in an actinide's spin doesn't show that the coupling matters little.", "Few compounds of Pa have been made, so a missing competing phase is likelier than usual.", "A partly filled 5f shell has several states in r²SCAN, and a calculation can end in one that is up to 0.1 eV per atom above the lowest, with another gap and another ranking of the magnetic orders.", "The moments on uranium are the spins alone, without the orbital moment, which opposes the spin and is usually as large or larger. The real moments on uranium, and their order, may be quite different, or they may vanish.", "r²SCAN puts the filled 5f levels of uranium too high and the empty ones too low, so the real gap may be much wider than r²SCAN's.", "With spin–orbit coupling a gap in r²SCAN+rVV10 is usually too narrow, so it needn't be nearer the real one than the gap without."], "caution": "Some of these results are doubtful; see the notes after them.", "values": {"magnetic_order": "antiferromagnetic", "kind_of_order_is_decided_in_this_method": true, "net_moment_μB_per_formula_unit": 0.0, "site_moments_μB": {"U": [1.3, -1.3], "Se": [0.04, -0.04]}, "with_spin_orbit": {"sizes_of_spin_moments_μB": {"U": 1.17}}, "without_it_on_the_same_k_points": {"sizes_of_spin_moments_μB": {"U": 1.3}}, "list_of_orders": [{"order": "the ground state's order (spins opposed in half of the U–U pairs at 7.74 Å)", "energy_meV_per_magnetic_atom": -3.7}, {"order": "spins opposed in 2/3 of the U–U pairs at 7.74 Å", "energy_meV_per_magnetic_atom": -0.2}, {"order": "parallel spins", "energy_meV_per_magnetic_atom": 0}, {"order": "no moments", "energy_meV_per_magnetic_atom": 812}]}, "structure": {"cell": {"a": 10.948}, "sites": [["Cs", "8c", 0.25, 0.25, 0.25], ["Pa", "4a", 0, 0, 0], ["U", "4b", 0.5, 0.5, 0.5], ["Se", "24e", 0.2508, 0, 0]], "relaxed_in": "r²SCAN+rVV10", "starting_structure": "a calculated one from the Alexandria database"}, "ground_state": {"method": "r²SCAN+rVV10", "program": "dft", "energy_above_hull_meV_per_atom": 1}, "notes_on_the_results": {"notes": ["By their coarse meshes of k-points, the list's energies can be several meV off.", "Spins are opposed in half of the U–U pairs at 7.74 Å and in all at 10.95 Å. The spins form alternating (111) layers, 6.3 Å apart. With its spins parallel, the net moment is 1.00 μB per formula unit, which counts the spin outside the spheres too.", "This is the lowest state found from four collinear starts. The list's distances and energies, per U, are from rougher runs with fewer k-points, on the structure relaxed from parallel spins. With the full k-points, and relaxed only where that promised a gain, this state lies 3.9 meV per U below parallel spins. Relaxing this order promised next to no gain, so its structure is the one to which the parallel start relaxed. In the list, the state at +812 is a metal.", "The ground state's band edges weren't searched for again with spin–orbit coupling, so its gap with that may be too wide."]}}